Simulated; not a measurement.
{"formula": "C13H12Br2N2OZn", "space_group": "P-1", "property": "refractive index and optical absorption", "method": {"name": "r²SCAN+rVV10 by independent particles, moved to HSE06's gap, without excitons, local fields, phonons or spin–orbit coupling", "program": "dft", "known_error": "In our tests on three crystals of molecules or rare-gas atoms the refractive index was 6 to 9% too high, partly because their relaxed cells are denser than the measured ones."}, "notes": ["Local fields, which are strong in a molecule or a molecular ion, would lower the index most along its bonds, and can halve the birefringence, though they hardly changed a carbonate's.", "The onsets rest on HSE06's gap, which is too narrow in such crystals, and leave out excitons, which lower a real edge and so take back much of that error, or reverse it. In our two tests, that gap lay 0.3 and 0.4 eV above the measured edge of absorption.", "Coordinates of k are in the reciprocal axes of the conventional cell.", "The remaining notes are on the crystal's structure and ground state.", "In a crystal of molecules, the gap in r²SCAN+rVV10 was typically 35 to 45% narrower than by G₀W₀ in our tests."], "structure": {"cell": {"a": 7.12, "b": 8.022, "c": 12.641, "alpha": 85.46, "beta": 81.95, "gamma": 83.39}, "sites": [["N", "2i", 0.0455, 0.1676, 0.2326], ["N", "2i", 0.1752, 0.273, 0.4289], ["H", "2i", -0.0123, 0.1949, 0.0774], ["H", "2i", 0.028, 0.4742, 0.8835], ["H", "2i", 0.1021, 0.401, 0.6787], ["H", "2i", 0.1679, 0.9146, 0.6625], ["H", "2i", 0.1851, 0.9053, 0.8314], ["H", "2i", 0.1877, 0.1928, 0.8398], ["H", "2i", 0.212, 0.7147, 0.3236], ["H", "2i", 0.2682, 0.8349, 0.4905], ["H", "2i", 0.3181, 0.4899, 0.0517], ["H", "2i", 0.3427, 0.3835, 0.5179], ["H", "2i", 0.3418, 0.0189, 0.069], ["H", "2i", 0.5026, 0.7375, 0.0273], ["Zn", "2i", 0.387, 0.2393, 0.3051], ["C", "2i", 0.0059, 0.2141, 0.4254], ["C", "2i", 0.0332, 0.899, 0.8561], ["C", "2i", 0.0365, 0.2083, 0.8696], ["C", "2i", 0.04, 0.8508, 0.67], ["C", "2i", 0.0537, 0.6334, 0.1059], ["C", "2i", 0.0697, 0.3462, 0.6088], ["C", "2i", 0.0668, 0.931, 0.1173], ["C", "2i", 0.103, 0.7175, 0.3929], ["C", "2i", 0.1351, 0.7843, 0.4858], ["C", "2i", 0.2051, 0.3375, 0.5186], ["C", "2i", 0.2477, 0.6136, 0.0688], ["C", "2i", 0.2611, 0.9109, 0.0788], ["C", "2i", 0.351, 0.7526, 0.0553], ["O", "2i", 0.1979, 0.2438, 0.2017], ["Br", "2i", 0.4175, 0.545, 0.7287], ["Br", "2i", 0.4775, 0.0431, 0.6802]], "relaxed_in": "r²SCAN+rVV10", "starting_structure": "a measured one from the Crystallography Open Database"}, "values": {"refractive_index_at_long_wavelengths": 1.83, "electronic_permittivity": 3.34, "refractive_index_at_589_nm": 1.9, "refractive_index_at_589_nm_by_polarisation": {"at 49° from b": 1.73, "at 40° from a": 1.92, "at 31° from c": 2.05}, "birefringence_at_long_wavelengths": 0.248, "birefringence_at_589_nm": 0.326, "abbe_number": 12, "onset_of_direct_absorption_at_1_per_μm_eV": 3.28, "onset_above_band_gap_eV": 0.02, "onset_of_direct_absorption_at_10_per_μm_eV": 3.38, "direct_absorption_at_589_nm_per_μm": 0, "efficiency_of_an_ideal_solar_cell_0.5_μm_thick_by_direct_absorption_percent": 2.4}, "ground_state": {"method": "r²SCAN+rVV10", "program": "dft", "energy_above_hull_meV_per_atom": 255, "magnetic_order": "none"}, "notes_on_the_results": {"notes": ["Every transition is moved up by 0.75 eV, which makes the least direct gap 3.27 eV, as in HSE06. That is also its band gap, to within 0.02 eV.", "The transition across r²SCAN+rVV10's least direct gap, at the zone-boundary point k = (0.5, 0.5, 0), is forbidden or nearly so: its Kane energy 2|p|²/m is under 0.01 eV. The first transition at that point whose mean Kane energy is 1 eV or more lies 2.29 eV higher.", "Some polarisation reaches 1 per μm at 3.27 eV, and at 3.41 eV all of them do, a spread of 0.14 eV. The first polarisation lies at 28° from c and the last at 31° from a, 82° apart.", "Up to 10 eV, the mean ε₂, smoothed by 0.1 eV, has peaks of 2.4 at 3.6 eV, 1.3 at 4.7 eV and 3.4 at 6.0 eV.", "The remaining notes are on the crystal's structure and ground state.", "Its volume ends 5% smaller than in the measured structure from which it began. The calculation leaves out thermal and zero-point expansion."]}, "run_times": {"this_property": ["HSE06 single point with band energies (62 atoms, 12 k-points, bands at 6 k-points): 46 s on 32 vCPUs (Intel Xeon).", "r²SCAN+rVV10 single point with independent-particle optics (62 atoms, 24 k-points, 268 bands, k·p interpolation between the k-points): 31 s on 16 vCPUs (AMD EPYC).", "r²SCAN+rVV10 single point with independent-particle optics (62 atoms, 24 k-points, 1 k-point for the optics, 90 empty bands): 40 s on 16 vCPUs (AMD EPYC).", "Together these used 43 vCPU-minutes."]}}